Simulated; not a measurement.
{"material": "amorphous Sm₀.₇Nb₀.₃O₁.₈ on 4H-SiC", "family": "amorphous insulators on GaN and silicon carbide", "design": {"channel": "4H-SiC", "host": "Sm", "guest": "Nb", "share": 0.3, "nitrogen": 0}, "what": "band alignment of amorphous Sm₀.₇Nb₀.₃O₁.₈ on 4H-SiC(0001)", "method": "The line-up is the mean of 10 stacks in r²SCAN, and the insulator's edges are the median of 6 vibrating cells in dielectric-dependent PBE0. All were quenched with the learned potential PET-MAD. The channel's edges are HSE06's, with spin–orbit coupling. The code is our DFT code, but for the channel's lattice and spin–orbit shift and the permittivity, which are VASP's. The interfaces are abrupt, with no interlayer. A stack has a gap if r²SCAN gives it over 0.3 eV at its one k-point. The others are averaged in, and the barriers are unsound if they are the majority. The optical permittivity is from r²SCAN in VASP.", "check_against_measurements": {"summary": "Barriers for holes were compared with 18 photoemission values from three groups, mostly of simple oxides on GaN. A change of insulator within one group's values was 0.63 eV off, against 1.03 eV for predicting no change, but among the metal oxides alone it was hardly better than predicting no change. Barriers for electrons failed the same check (1.6 eV off, no better than no change), and oxynitrides, the interface's own dipole and the other properties are unchecked.", "properties": {"barrier for holes": {"bar": "missed, with an error in a change of 0.63 eV, where 0.5 was allowed and predicting no change gives 1.03", "least_change_taken_as_resolved": "0.65 eV"}}, "failed": {"barrier for electrons": "an error in a change of 1.63 eV, against a bar of 0.50 and 1.60 for predicting no change"}}, "known_limit": "Against 12 measured cases on GaN and SiC, ten of this method's conduction edges were within about 0.8 eV, as often high as low. MgO's was about 3 eV too low, and that of an oxide of Al and Ti 1.5 eV too high. So a change in the barrier for electrons between insulators was no better than predicting none. Where our DFT code holds a lanthanide's 4f shell in the core, it uses pslibrary's PAW files with an added f projector. That projector was set by agreement with VASP, so a repeat in VASP isn't wholly independent.", "caveats": ["The learned potential treated Sm as Y. DFT has Sm with its 4f shell in the core, so the edges leave out any 4f levels.", "By our own rule, a cell is partly crystallised if its cations' strongest Bragg peak is over half a perfect crystal's. Glassy ones have 0.15 to 0.4 of it, and some lie between.", "The hybrid's gaps of these glasses can miss those of real films by about 2 eV either way. Silica's is 9.9 eV against a measured 8.9 (Afanas'ev and Stesmans, 2000), and MgO's barriers on GaN are 2.3 eV for holes and 0.1 for electrons, against a measured 1.2 and 2.8 (Supardan and colleagues, 2019)."], "percent_of_stacks_with_a_gap": 100.0, "channel_gap_ev": 3.137, "values": {"electron_barrier_ev": -0.08, "hole_barrier_ev": 2.323, "insulator_gap_ev": 5.38, "density_g_cm3": 6.501, "optical_permittivity": 4.166}, "standard_errors_of_sampling": {"electron_barrier_ev": 0.102, "hole_barrier_ev": 0.08, "insulator_gap_ev": 0.07, "density_g_cm3": 0.085, "optical_permittivity": 0.068}, "partly_crystallised_but_counted_with_the_rest": {"stacks": "1 of 10", "cells_of_the_glass": "0 of 6"}, "definitions": "The barrier for holes is the channel's valence edge less the insulator's, and that for electrons is the insulator's conduction edge less the channel's. By our own rule, the glass's valence edge passes over one filled level for every 20 anions, which in oxides usually puts it 0.2 to 0.7 eV under the highest, and with nitrogen can put it further. Its conduction edge passes over up to as many empty levels that are spread over fewer than ten atoms.", "run_times": ["r²SCAN and HSE06 on the channel's crystal in our DFT code (8 atoms): 8 s on 16 vCPUs (Intel Xeon).", "melt, quench and vibrations of the glass with PET-MAD, 6 runs (95 atoms): 2,011 to 2,158 s each on 4 vCPUs (AMD EPYC).", "r²SCAN relaxation of the glass in our DFT code, 6 runs (95 atoms): 299 to 763 s each on 16 vCPUs (Intel Xeon).", "levels of the glass in our DFT code, once with HSE06 and twice with dielectric-dependent PBE0, 6 runs (95 atoms): 316 to 429 s each on 16 vCPUs (Intel Xeon).", "melt and quench of the insulator on the channel with PET-MAD, 10 runs (264 atoms): 1,079 to 1,753 s each on 16 vCPUs (AMD EPYC, Intel Xeon).", "r²SCAN relaxation of the stack in our DFT code, 10 runs (360 atoms): 222 to 527 s each on 16 vCPUs (Intel Xeon)."]}